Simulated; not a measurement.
{"reaction": "SbF3 → SbF2 + F", "what": "Loss of F from antimony trifluoride as a radical, in the gas", "about": "Each species is calculated as one uncharged molecule in vacuum, in its lowest form found, whatever its form in a real solid, liquid or vapour. Molecules are chosen to fill series, and some have never been made.", "series": ["Loss of F from MF3 as a radical, in the gas", "Loss of X from SbX3 as a radical, in the gas", "Loss of F from SbFZ2 as a radical, in the gas", "Loss of F from SbFₙ as a radical, in the gas"], "method": {"program": "The DFT code, in Gaussian basis sets, with all electrons and scalar relativity (X2C).", "structures": "Shapes, conformers and spins were searched with the learned potential OrbMol-v2. The lowest few of each spin were then relaxed in PBE0-D3(BJ), which also gave the harmonic vibrations. That used x2c-TZVPPall on C and H, and the energies' basis on other atoms.", "energies": "Single points on those structures, each with a search for lower electronic states, in x2c-TZVPPall (quadruple zeta from K on) with added diffuse functions, and with no counterpoise correction. Open shells are unrestricted, and so is a singlet where that lowers it. Each species has the spin that is lowest in ωB97M-V, which is the main method. ωB97M(2) is a double hybrid.", "CCSD(T)": "On restricted Hartree–Fock orbitals, in x2c-TZVPPall, plus MP2's change on going to x2c-QZVPPall with added diffuse functions. Hf to Hg instead have cc-pwCVTZ-PP and cc-pwCVQZ-PP, with core potentials. The valence is correlated, with any shells just under it, and the rest is frozen. It isn't extrapolated to a complete basis.", "thermal_terms": "An ideal gas at 1 bar, of rigid rotors with PBE0-D3(BJ)'s unscaled harmonic vibrations. The entropy of modes under about 100 cm⁻¹ is damped by Grimme's formula. Only one conformer counts, so entropies and free energies of floppy molecules are rough. All the methods share these terms, and the spin–orbit shift.", "charges_and_bond_orders": "Intrinsic charges and spin populations come from the DFT code's own form of intrinsic atomic orbitals, and bond orders are Wiberg–Mayer indices in similar orbitals.", "spin_orbit_coupling": "Its shift is that of self-consistent two-component PBE0, in a triple-zeta basis with spin–orbit core potentials on heavy atoms. A light degenerate radical has its first-order lowering instead, and a free F, Cl or Br atom has its hydride's shift plus that lowering (an atom's from the DFT code's built-in PBE atom)."}, "check_against_measurements": "On 36 measured main-group bond enthalpies (nearly all to H, halogens or alkyls, and none of them to Ga or In), ωB97M-V is off by a mean of 10 kJ/mol (3.1%), and passes the marks that were set beforehand. Its changes between like molecules are 18% off, and 40 of the 40 clear ones have the right sign. The other methods' mean errors are PBE0-D3(BJ) 4.7% on 39, r²SCAN-D4 5.4% on 39, ωB97M(2) 3.3%, CCSD(T) 3.3% on 38. Cases that the two ωB97M functionals were probably fitted to don't count for those.", "check_of_the_search": "Of 139 random reactions that were searched again, with 2.5 times the effort and other random starts, 0 of 263 species and 2 of 32 saddles came out over 4 kJ/mol lower. The largest fall in a barrier was 41 kJ/mol (13%). The reaction enthalpies moved by a mean of 0.1 kJ/mol (0.04%). That leaves out 1 whose repeat hadn't ended.", "products_less_reactants": {"enthalpy_at_298_K_kJ_per_mol": {"ωB97M-V": 483.3, "PBE0-D3(BJ)": 472.6, "r²SCAN-D4": 487.3, "ωB97M(2)": 486.2, "CCSD(T)": 481.8}, "agreement": "The 5 values agree on its sign. They span 15 kJ/mol, or 3% of ωB97M-V's.", "its_parts_kJ_per_mol": {"ωB97M-V electronic energy": 490.2, "spin–orbit shift": -3.5, "PBE0-D3(BJ) zero-point energy": -6.7, "heating to 298 K": 3.4}, "PBE0-D3(BJ)_entropy_at_298_K_J_per_mol_K": 143, "ωB97M-V_Gibbs_energy_at_1_bar_kJ_per_mol": {"298 K": 441, "500 K": 412, "700 K": 383}, "D3(BJ)_dispersion's_part_of_PBE0's_value_kJ_per_mol": 1.8}, "the_broken_bond_in_PBE0-D3(BJ)": {"ligand": "F", "distances_Å": {"Sb–F": 1.886}, "bond_order": 0.66, "relaxed_force_constant_N_per_m": 405, "ligand's_intrinsic_charge_e": -0.58, "ligand's_Bader_charge_e": -0.71, "electronic_energy_to_part_the_unrelaxed_fragments_kJ_per_mol": 479, "their_relaxation_afterwards_kJ_per_mol": {"the rest": -1, "the ligand": 0}}, "ceilings_on_the_rate": {"method": "A rough ceiling, as no path was searched: the equilibrium constant, times the rate at which the two products would rejoin if every collision of hard spheres 5 Å across did so, and at most kT/h. A barrier to rejoining, a change of spin or the need to line up makes the real rate lower, perhaps by powers of ten. It's the forward rate alone, in the high-pressure limit, so a small molecule at a reactor's pressure can be far slower, and a surface far faster. The rates aren't checked against measurements, and an error of 10 kJ/mol changes one 8-fold at 300 °C. The methods share their entropies, whose error can be tenfold too, and isn't in the spread.", "200 °C": {"log10_of_the_rate_per_s": {"ωB97M-V": -35.9, "PBE0-D3(BJ)": -34.7, "r²SCAN-D4": -36.4, "ωB97M(2)": -36.2, "CCSD(T)": -35.8}, "spread_across_methods_in_powers_of_ten": 1.6, "in_ωB97M-V": {"set_by": "the products' parting", "ΔH_kJ_per_mol": 484, "log10_of_the_prefactor_of_exp(−ΔH/RT)_per_s": 17.5}}, "300 °C": {"log10_of_the_rate_per_s": {"ωB97M-V": -26.6, "PBE0-D3(BJ)": -25.7, "r²SCAN-D4": -27.0, "ωB97M(2)": -26.9, "CCSD(T)": -26.5}, "spread_across_methods_in_powers_of_ten": 1.3, "in_ωB97M-V": {"set_by": "the products' parting", "ΔH_kJ_per_mol": 484, "log10_of_the_prefactor_of_exp(−ΔH/RT)_per_s": 17.4}}, "400 °C": {"log10_of_the_rate_per_s": {"ωB97M-V": -20.1, "PBE0-D3(BJ)": -19.3, "r²SCAN-D4": -20.4, "ωB97M(2)": -20.4, "CCSD(T)": -20.0}, "spread_across_methods_in_powers_of_ten": 1.1, "in_ωB97M-V": {"set_by": "the products' parting", "ΔH_kJ_per_mol": 484, "log10_of_the_prefactor_of_exp(−ΔH/RT)_per_s": 17.4}}}, "species": [{"species": "SbF3", "name": "antimony trifluoride", "formula": "F3Sb", "spin": "singlet", "starts_relaxed": {"by the learned potential": 16, "by DFT, until clearly higher": 3}, "in_PBE0-D3(BJ)": {"bonds_to_the_centre": [{"ligand": "F", "count": 3, "distances_Å": {"Sb–F": 1.886}, "bond_order": 0.66, "relaxed_force_constant_N_per_m": 405, "ligand's_intrinsic_charge_e": -0.58}], "angles_degrees": {"F–Sb–F": [95]}, "centre's_charge_e": {"intrinsic": 1.75, "Bader": 2.14}, "dipole_moment_D": 3.68, "highest_filled_level_eV": -9.79, "orbital_gap_eV": 8.09, "zero_point_energy_kJ_per_mol": 15.5, "entropy_at_298_K_J_per_mol_K": 303, "strongest_harmonic_infrared_bands_[cm⁻¹,km/mol]": [[198, 9], [245, 23], [641, 228], [667, 72]], "atoms_Å": "Sb 0.000 0.000 0.000; F 1.598 -0.877 -0.484; F 0.838 1.648 0.371; F 0.037 -0.594 1.789"}}, {"species": "SbF2", "name": "antimony difluoride", "formula": "F2Sb", "spin": "doublet", "⟨S²⟩_in_ωB97M-V": 0.754, "starts_relaxed": {"by the learned potential": 8, "by DFT, until clearly higher": 3}, "in_PBE0-D3(BJ)": {"bonds_to_the_centre": [{"ligand": "F", "count": 2, "distances_Å": {"Sb–F": 1.904}, "bond_order": 0.69, "relaxed_force_constant_N_per_m": 382, "ligand's_intrinsic_charge_e": -0.58}], "angles_degrees": {"F–Sb–F": [95]}, "centre's_charge_e": {"intrinsic": 1.16, "Bader": 1.43}, "centre's_intrinsic_spin_population": 0.92, "dipole_moment_D": 3.12, "highest_filled_level_eV": -6.34, "orbital_gap_eV": 3.28, "zero_point_energy_kJ_per_mol": 8.8, "entropy_at_298_K_J_per_mol_K": 287, "strongest_harmonic_infrared_bands_[cm⁻¹,km/mol]": [[205, 8], [620, 111], [640, 83]], "atoms_Å": "Sb 0.000 0.000 0.000; F -0.509 -0.327 1.805; F 1.634 -0.969 0.122"}}, {"species": "F", "name": "fluorine atom", "formula": "F", "smiles": "[F]", "spin": "doublet", "⟨S²⟩_in_ωB97M-V": 0.752}], "run_times": ["search over shapes, conformers and spins, with the learned potential OrbMol-v2, 2 runs (3 to 4 atoms): 12 to 19 s each on 4 vCPUs (AMD EPYC).", "PBE0-D3(BJ) relaxations and vibrations, in the DFT code, 3 runs (1 to 4 atoms): 4 to 128 s each on 4 vCPUs (AMD EPYC).", "single points in four functionals, with PBE0's charges and bond orders, in the DFT code, 3 runs (1 to 4 atoms): 3 to 43 s each on 4 vCPUs (AMD EPYC).", "PBE0 single points without and with spin–orbit coupling, in the DFT code, 3 runs (2 to 4 atoms): 3 to 21 s each on 4 vCPUs (AMD EPYC).", "CCSD(T) in a triple-zeta basis, and MP2 in a quadruple-zeta one, in the DFT code (4 atoms): 19 s on 8 vCPUs (AMD EPYC).", "CCSD(T) in a triple-zeta basis, and MP2 in a quadruple-zeta one, in the DFT code, 2 runs (1 to 3 atoms): 4 to 20 s each on 4 vCPUs (AMD EPYC).", "PBE0-D3(BJ) single points of the two unrelaxed fragments, in the DFT code (3 atoms): 8 s on 4 vCPUs (AMD EPYC)."]}